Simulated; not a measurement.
{"formula": "NiTa2F12", "space_group": "P-1", "property": "electronic permittivity and Born charges", "method": {"name": "HSE06 perturbation theory, with the ions held, on the structure from r²SCAN+U+rVV10 (U = 2.4 eV on Ni), in its magnetic order", "program": "dft", "known_error": "In our tests of HSE06 on 15 magnetic insulators, beside four in which it gave no value or didn't finish, the electronic permittivity was typically 6% from the measured one, and no crystal's mean error was much over 10%, except in two compounds of Eu, whose values were 20 and 51% too high, but no tested crystal was made of layers or chains."}, "notes": ["The indices and the reflectance, at normal incidence, hold well below the gap and above the vibrations, and the polarisability is by Clausius and Mossotti's relation. A single permittivity is a mean over directions, and the single index and the reflectance follow from the mean electronic permittivity. The principal indices are listed lowest first, and the birefringence is their spread.", "Tensors have x along a and y in the plane of a and b, and a Born tensor is that of the atom at its site's listed position, with a row for each direction of the field. An element's sites are numbered in the structure's order.", "The structure's stability wasn't tested in HSE06.", "The values leave out spin–orbit coupling.", "The remaining notes are on the crystal's structure and ground state.", "In our tests on five chlorides and bromides, the gap in r²SCAN with a U was up to 1.5 eV too narrow. We have tested no fluoride, whose gap may be several eV too narrow.", "r²SCAN+U+rVV10 can choose the wrong magnetic order, or give one to a crystal that really has none."], "caution": "The crystal's structure or ground state is in some doubt; see the notes after the results.", "structure": {"cell": {"a": 4.934, "b": 5.343, "c": 8.642, "alpha": 74.51, "beta": 89.92, "gamma": 63.15}, "sites": [["Ni", "1a", 0, 0, 0], ["Ta", "2i", 0.2627, 0.5138, 0.7317], ["F", "2i", 0.0315, 0.2635, 0.4484], ["F", "2i", 0.0046, 0.7393, 0.8709], ["F", "2i", 0.0675, 0.2614, 0.8069], ["F", "2i", 0.4501, 0.7471, 0.0643], ["F", "2i", 0.4514, 0.7494, 0.7107], ["F", "2i", 0.4609, 0.7393, 0.3701]], "relaxed_in": "r²SCAN+U+rVV10 (U = 2.4 eV on Ni)", "starting_structure": "a guess, made by putting other elements into another crystal's structure, and relaxing or resizing it with learned potentials"}, "values": {"electronic_permittivity": 2.28, "refractive_index": 1.51, "principal_refractive_indices": [1.504, 1.512, 1.513], "birefringence": 0.008, "reflectance_below_the_gap": 0.041, "electronic_polarisability_Å3_per_formula_unit": 13.8, "electronic_permittivity_tensor": [[2.28, 0, 0.01], [0, 2.29, 0.01], [0.01, 0.01, 2.27]], "born_charges_e": [{"site": "Ni", "mean": 2.34, "tensor": [[2.27, -0.09, -0.24], [0.04, 2.53, -0.07], [0.25, -0.06, 2.23]]}, {"site": "Ta", "mean": 5.28, "tensor": [[5.33, 0.03, 0.25], [-0.09, 5.2, 0.08], [-0.14, 0.08, 5.3]]}, {"site": "F1", "mean": -0.99, "tensor": [[-0.87, 0.19, -0.53], [0.2, -0.65, 0.31], [-0.54, 0.31, -1.46]]}, {"site": "F2", "mean": -1.18, "tensor": [[-0.74, 0.22, 0.19], [0.22, -1.66, -0.81], [0.18, -0.74, -1.13]]}, {"site": "F3", "mean": -1.18, "tensor": [[-1.59, -0.65, 0.57], [-0.62, -0.99, 0.4], [0.5, 0.35, -0.97]]}, {"site": "F4", "mean": -1.16, "tensor": [[-1.16, 0.43, -0.63], [0.4, -0.9, 0.46], [-0.55, 0.45, -1.41]]}, {"site": "F5", "mean": -0.95, "tensor": [[-1.35, -0.55, 0.04], [-0.55, -0.96, 0.01], [0.12, 0.08, -0.55]]}, {"site": "F6", "mean": -0.98, "tensor": [[-0.76, 0.38, 0.23], [0.43, -1.29, -0.43], [0.3, -0.5, -0.9]]}]}, "ground_state": {"method": "r²SCAN+U+rVV10", "program": "dft", "energy_above_hull_meV_per_atom": 0, "magnetic_order": "ferromagnetic", "kind_of_order_is_decided_in_this_method": false}, "notes_on_the_results": {"notes": ["Light that passes straight through the layers has indices of 1.510 and 1.513, which differ by 0.003.", "The remaining notes are on the crystal's structure and ground state.", "The magnetic order is undecided, since the lowest states are too close to rank with confidence."]}, "run_times": {"this_property": ["HSE06 single point (15 atoms, 18 k-points, spin-polarised): 26 s on 16 vCPUs (Intel Xeon).", "HSE06 DFPT permittivity and Born charges with their ground state (15 atoms, 18 k-points, further k-points of its own for the field's response, spin-polarised): 9.5 min on 16 vCPUs (Intel Xeon).", "Together these used 2.7 vCPU-hours."]}}